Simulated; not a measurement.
{"formula": "Co2Ga2Sn", "space_group": "P-3m1", "property": "surface energy and work function", "of": {"face": "(0 0 0 1)", "termination": "Ga, with Co at 1.09 Å beneath it as cut"}, "method": {"name": "r²SCAN on a slab", "program": "dft", "known_error": "In our r²SCAN tests on four faces of Fe and Ni, work functions were 0.25 to 1.0 eV too low, and Fe's mean surface energy matched measurement; other magnets' are untested."}, "notes": ["The slab was started in the crystal's magnetic order, and no other was tried at the face.", "The surface stress is rough: in our test on one face of a metal, it went from 0.8 to 1.9 N/m with the mesh and the thickness.", "The moments are sizes, for each element's outermost atoms, however deep those lie. Each is within a sphere whose radius is about 0.4 of its atom's shortest bond, so a change in that bond at the face changes the value by that alone.", "The cut breaks 19.6 Ga–Ga (2.73 to 2.76 Å) and 13.1 Co–Ga (2.39 Å) bonds per nm², for the two new faces together.", "The slab is bare and stoichiometric. A learned potential (PET-OMat) chose its cut and starting positions, from which r²SCAN relaxed it. A reconstruction may have been missed, and no other thickness was tried.", "The values leave out spin–orbit coupling.", "The remaining notes are on the crystal's structure and ground state.", "r²SCAN puts the magnetic metals Cr, Fe and Co too low in energy beside many of their compounds, so one that has been made can seem unstable, most of all where that element is among its competing phases. r²SCAN puts grey tin, the reference for Sn, about 0.1 eV per atom too far below white tin, the metal (against the real difference in Mehl et al., arXiv:2010.07168). So a metal's formation energy can be about 0.1 eV too high for each Sn atom, as our fit to measured intermetallics also finds, with a wide scatter. That changes its energy above the hull only where elemental Sn is a competing phase.", "r²SCAN can give a metal moments that are too large, or that the real one lacks, and can choose the wrong order."], "caution": "The crystal's structure or ground state is in some doubt; see the notes after the results.", "values": {"surface_energy_J_per_m2": 1.57, "work_function_eV": 4.81, "tensile_surface_stress_averaged_over_directions_N_per_m": 1.5, "outer_atoms_move_out_from_slab_middle_A": {"Ga": -0.04}, "moment_within_spheres_of_topmost_atoms_μB": {"Co": 0.87}, "their_moment_within_spheres_in_the_crystal_μB": {"Co": 0.64}}, "structure": {"cell": {"a": 4.2, "c": 4.875}, "sites": [["Co", "2d", "1/3", "2/3", 0.143], ["Ga", "2d", "1/3", "2/3", 0.6332], ["Sn", "1a", 0, 0, 0]], "relaxed_in": "r²SCAN", "starting_structure": "a guess, made by putting other elements into a known structure and scaling its cell", "slab": {"atoms": 30, "thickness_A": 14.6, "surface_cell": {"a": 4.19, "b": 7.29, "gamma": 90.0}}}, "ground_state": {"method": "r²SCAN", "program": "dft", "energy_above_hull_meV_per_atom": 126, "magnetic_order": "antiferromagnetic"}, "notes_on_the_results": {"notes": ["The remaining notes are on the crystal's structure and ground state.", "In its magnetic order, a distortion strains the crystal by up to 0.4% and shifts atoms by up to 0.01 Å, which is averaged out in the structure that is given."]}, "run_times": {"this_property": ["The learned potential PET-OMat, first guess at the structure, which DFT may not use (10 atoms): 8 s on 4 vCPUs (AMD EPYC).", "The learned potential PET-OMat, screening and relaxations of candidate slabs, 3 runs (at most 96 atoms): from 53 s (1 face) to 3.7 min (12 faces) on 16 vCPUs (AMD EPYC), summing to 5.7 min.", "r²SCAN relaxation in a fixed cell, 4 runs (spin-polarised, cell with vacuum): from 80 s (30 atoms, 45 k-points, 5 steps) to 5.8 min (40 atoms, 40 k-points, 7 steps) on 16 vCPUs (Intel Xeon), summing to 13 min.", "r²SCAN single point, 8 runs (spin-polarised): from 43 s (10 atoms, 1,404 k-points) to 5.3 min (40 atoms, 84 k-points, cell with vacuum) on 16 vCPUs, summing to 18 min.", "Together these used 9.9 vCPU-hours.", "These runs were for 4 cuts of its faces together."]}}